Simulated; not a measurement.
{"formula": "Rb4Zn7As7", "space_group": "Cmcm", "property": "Bader charges", "method": {"name": "r²SCAN+rVV10, with Bader's analysis of the density", "program": "our DFT code", "known_error": "In our tests on over 100 crystals, our DFT code's and VASP's mean charges of an element differed by 0.01 e in the median, and by about 0.3 e at most, in perchlorates, where our DFT code's match a calculation with all the electrons."}, "notes": ["Sites are numbered by element in the order of the structure's list, and are given only where an element's atoms differ by 0.05 e or more.", "A Bader charge is not an oxidation state: in a salt it's usually smaller, and in an alloy it also counts how the atoms share the space.", "Our own script averages the atoms' charges, and gives any maximum of the density on a bond between two like atoms of a non-metal or metalloid to those atoms.", "Electrons between the atoms, as in an electride, count as an atom's unless the density has a maximum there."], "structure": {"cell": {"a": 4.074, "b": 24.891, "c": 17.58}, "sites": [["Rb", "4a", 0, 0, 0], ["Rb", "4c", 0, 0.2806, 0.25], ["Rb", "8f", 0, 0.1374, 0.1168], ["Zn", "4c", 0, 0.9873, 0.25], ["Zn", "8f", 0, 0.1519, 0.5999], ["Zn", "8f", 0, 0.2817, 0.034], ["Zn", "8f", 0, 0.4247, 0.1644], ["As", "4c", 0, 0.8879, 0.25], ["As", "8f", 0, 0.2528, 0.6048], ["As", "8f", 0, 0.3873, 0.0373], ["As", "8f", 0, 0.4728, 0.679]], "relaxed_in": "r²SCAN+rVV10", "starting_structure": "a measured one from the Crystallography Open Database"}, "values": {"mean_charges_e": {"Rb": 0.76, "Zn": 0.52, "As": -0.95}, "charges_of_unlike_sites_e": {"As1": -1.05, "As2": -1.07, "As3": -1.04, "As4": -0.7}, "mean_basin_volumes_Å3": {"Rb": 28.0, "Zn": 14.9, "As": 31.9}}, "ground_state": {"method": "r²SCAN+rVV10", "program": "our DFT code", "energy_above_hull_meV_per_atom": 12, "magnetic_order": "none"}, "run_times": {"this_property": ["Our DFT code, r²SCAN+rVV10 single point with Bader charges (36 atoms, 135 k-points): 2.8 min on 16 vCPUs (Intel Xeon)."]}}